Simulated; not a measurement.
{"formula": "C14H11NO", "space_group": "P2_1", "property": "orbital make-up of the electronic states", "method": {"name": "r²SCAN+rVV10, with Löwdin's projections of the states", "program": "our DFT code", "known_error": "In our tests on 61 crystals, our DFT code and VASP agreed within 0.05 eV on a centre and 1 point on a share nine times in ten, but another choice of orbitals often changes a share by 10 to 60% of itself, and typically moves a centre by 0.1 eV, or by 0.3 for an early metal's d and 0.7 for a metal's p."}, "notes": ["Our DFT code projects the states on free atoms' orbitals, made orthogonal by Löwdin's method, and our own script averages over energy, so counts and shares are approximate.", "A shell's centre is the mean energy of the middle 80% of its filled states, over all its element's atoms, and its marks are the means around their 10% and 90% points. Its count includes its share of the bonds, so a formally empty shell has one too.", "Energies are from the valence-band top, and states are counted down to −12 eV. A shell may have gaps between its marks, so its centre is a mean and needn't be a level. Weight in a distant band can pull a mark far out, and the centre too.", "The shares of the highest filled and the lowest empty state are means over any states that are degenerate with them. Those within 0.3 eV can differ, since a flatter band nearby can outweigh that state.", "The rest of the states lies in shells that aren't named, such as most elements' outer s, or in no orbital, as between the atoms.", "The remaining notes are on the crystal's structure and ground state.", "In a crystal of molecules, the gap in r²SCAN+rVV10 was typically 35 to 45% narrower than by G₀W₀ in our tests."], "caution": "Some of these results are doubtful; see the notes after them.", "structure": {"cell": {"a": 5.377, "b": 8.282, "c": 11.838, "beta": 91.01}, "sites": [["C", "2a", 0.0325, 0, 0.1655], ["C", "2a", 0.0196, 0.2108, 0.8488], ["C", "2a", 0.0636, 0.5511, 0.1748], ["C", "2a", 0.0739, 0.4797, 0.4206], ["C", "2a", 0.0918, 0.459, 0.5367], ["C", "2a", 0.1177, 0.8455, 0.1872], ["C", "2a", 0.1961, 0.5218, 0.8918], ["C", "2a", 0.242, 0.4405, 0.2266], ["C", "2a", 0.2457, 0.2337, 0.9079], ["C", "2a", 0.2555, 0.4159, 0.3502], ["C", "2a", 0.2902, 0.3728, 0.584], ["C", "2a", 0.3327, 0.3868, 0.929], ["C", "2a", 0.453, 0.3288, 0.3982], ["C", "2a", 0.4698, 0.3068, 0.5145], ["H", "2a", 0.0491, 0.011, 0.4099], ["H", "2a", 0.0811, 0.0474, 0.6153], ["H", "2a", 0.139, 0.1043, 0.1933], ["H", "2a", 0.181, 0.7549, 0.8836], ["H", "2a", 0.2918, 0.8273, 0.233], ["H", "2a", 0.3031, 0.3566, 0.6749], ["H", "2a", 0.3525, 0.1304, 0.937], ["H", "2a", 0.4056, 0.4047, 0.1798], ["H", "2a", 0.3764, 0.738, 0.4498], ["H", "2a", 0.4051, 0.7787, 0.6558], ["H", "2a", 0.5084, 0.4048, 0.9733], ["O", "2a", 0.293, 0.667, 0.9131], ["N", "2a", 0.0075, 0.906, 0.8345]], "relaxed_in": "r²SCAN+rVV10", "starting_structure": "a measured one from the Crystallography Open Database"}, "values": {"filled_shells": {"C 2p": {"electrons_per_atom": 2.8, "centre_eV": -4.77, "lower_mark_eV": -9.7, "upper_mark_eV": -0.9}, "H 1s": {"electrons_per_atom": 0.7, "centre_eV": -5.9, "lower_mark_eV": -10.1, "upper_mark_eV": -2.8}, "O 2p": {"electrons_per_atom": 4.7, "centre_eV": -4.87, "lower_mark_eV": -9.6, "upper_mark_eV": -1.3}, "N 2p": {"electrons_per_atom": 3.6, "centre_eV": -3.69, "lower_mark_eV": -8.1, "upper_mark_eV": -0.5}}, "shares_within_0.3_eV_of_the_valence_band_top_percent": {"C 2p": 70, "N 2p": 14, "O 2p": 14, "H 1s": 1, "the rest": 1}, "shares_within_0.3_eV_of_the_conduction_band_bottom_percent": {"C 2p": 68, "N 2p": 22, "O 2p": 5, "the rest": 5}, "shares_of_the_highest_filled_state_percent": {"C 2p": 64, "O 2p": 19, "N 2p": 15, "H 1s": 1, "the rest": 1}, "shares_of_the_lowest_empty_state_percent": {"C 2p": 70, "N 2p": 19, "O 2p": 5, "the rest": 6}}, "ground_state": {"method": "r²SCAN+rVV10", "program": "our DFT code", "energy_above_hull_meV_per_atom": 241, "magnetic_order": "none"}, "notes_on_the_results": {"notes": ["What a shell has below the lowest energy that is counted, as in the 2s bands of N, O and F, is left out, so its count can be short. That limit may run through a band here, so the marks and centres of H 1s may depend on it."]}, "run_times": {"this_property": ["Our DFT code, r²SCAN+rVV10 single point with density of states (54 atoms, 45 k-points, 385-point k-mesh for the density of states): 2.4 min on 16 vCPUs (AMD EPYC)."]}}